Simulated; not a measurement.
{"step": "Al–H + H′₂ → Al–H′ + HH′", "site": "a dangling bond on Al, backed by three N", "place": "0.7 Å into the Al₀.₂₅Ga₀.₇₅N from interface 1, the metal face, (0001), of Al₀.₂₅Ga₀.₇₅N under Si₃N₄", "stack": "Si₃N₄ on the polar faces of Al₀.₂₅Ga₀.₇₅N", "series": ["a molecule that takes the H off one passivated site (at H159, a dangling bond on Al, backed by three N) in a stack of Si₃N₄ on the polar faces of Al₀.₂₅Ga₀.₇₅N, by the molecule", "the step X–H + H′₂ → X–H′ + HH′ (X is the site's own atom), at the dangling bonds in a stack of Si₃N₄ on the polar faces of Al₀.₂₅Ga₀.₇₅N", "X–H + H′₂ → X–H′ + HH′ (X is the site's own atom), at the dangling bond that H159 leaves in a stack of Si₃N₄ on the polar faces of Al₀.₂₅Ga₀.₇₅N, and in stacks of the same bonding, by the channel's share of Al"], "model": "The clean cell has 292 atoms and is 11.5 × 11.5 Å in the plane. It repeats 12 Å of Al₀.₂₅Ga₀.₇₅N and 11 Å of amorphous Si₃N₄, with no vacuum. In the plane the Al₀.₂₅Ga₀.₇₅N has r²SCAN's lattice constant of GaN (a = 3.184 Å). About a quarter of each plane's cations are Al, at random, but its band edges are an ordered alloy's. The film is one small network of about 3.0 g/cm³, which stands in for the glass. 10% of its atoms are H, which its band edges and permittivity leave out. Interface 1 has ten Ga–N and three Al–N bonds to the film. Interface 2 has seven N–Si bonds to the film, with three threefold N atoms left unbonded to it. Both faces' bonding was chosen by counting electrons, to fill every bond and to offset the crystal's polarisation. In r²SCAN the highest filled level, which lies mostly on N in the film, is 0.5 eV over the channel's valence edge. The cell has one twofold N atom, five fourfold N atoms and one fivefold Si atom. The cell has the bonds of a model of Si₃N₄ on the polar faces of GaN. That is one of 48 networks that were annealed by switching bonds under a model of springs, with 21 H atoms on chosen sorts of site. The learned potential PET-MAD relaxed the lowest, and r²SCAN chose among eight for a low energy, a clean gap, a small field in the channel and a usual density. The cell was aged until 47 anneals and pushes with PET-MAD proposed nothing that r²SCAN put 0.01 eV lower. r²SCAN then relaxed its atoms and its period. A real interface has many local structures, and this is only one.", "method": "Plane-wave PAW DFT in our DFT code, with waves that fade out about a cutoff of 510 eV and end at 561, the one k-point (¼, ¼, ¼) and 0.01 eV of Gaussian smearing. A model of springs sketched routes for this step, with its possible partners and the sides from which they meet. A learned potential followed those, and proposed 4 routes. The meta-GGA r²SCAN took a single point at each one's top, and relaxed the ends of each, with all atoms free in a fixed lattice. It ran a climbing-image nudged elastic band of five inner images on 3 of them, and the one with about the lowest top is given, with a preference for the named bonds and for low ends. The screened hybrid HSE06 then relaxed that route's ends and band again. The values in the double range-separated hybrid HISS are single points on HSE06's structures. The values in r²SCAN+rVV10 and the GGA RPBE are single points on r²SCAN's structures. The periodic images of each stage's fitted dipole are removed by this study's own model of layered dielectrics. Every functional's start, top and end were solved with a search for lower electronic states. This is one step at one site of one model, and another mechanism can be lower. The energies have no vibrations, tunnelling or temperature.", "known_errors": "Against 10 measured activation energies of H₂'s reaction with dangling bonds and of the H's loss, with zero-point terms, HSE06 was 0.35 eV off on average (16% of their size). That missed our marks, but beat predicting no change between like cases. The others' mean misses were: HISS 0.36 eV (17%), r²SCAN 0.39 eV (18%). At the Si and Ge of a channel, its barriers counted from H₂ in the gas were on average 0.33 eV too low (21%), and its energies to free an H atom 0.48 eV too high (18%). Some of the measured barriers count from H₂ dissolved in the oxide, which could move that first error by 0.1 eV (6%) either way. Those are all in Si, SiGe, SiC or SiO₂, and no other material's, passivant's or step's energy was checked. In 162 cases drawn at random, a wider search from another seed found a top over 0.1 eV lower in r²SCAN for 11, by up to 1.05 eV (65% of its barrier). In 124 cases, VASP's r²SCAN barrier on the same structures differed by 0.01 eV on average (0.9%).", "notes": ["In HSE06 the path passes a well of at least 0.76 eV, so it is more than one step, and only one of its tops was climbed.", "In r²SCAN the path passes a well of at least 0.68 eV, so it is more than one step, and only one of its tops was climbed."], "conventions": "The reaction energy is the end's less the start's. Each is this route's own local minimum, with the reactants or the products side by side, and their lowest form can lie well under it. Atoms keep their numbers in the clean stack, but for added ones and the site's own H, which follow those, and z runs across the layers. Each near atom is given in one periodic image, so a bond may cross the cell's edge. An IAO charge is an atom's charge in our DFT code's intrinsic atomic orbitals.", "bonds_in_HSE06": {"broken": ["Al136–H293", "H294–H295"], "formed": ["Al136–H294", "H293–H295"]}, "barrier_eV": {"HSE06": 0.91, "HISS": 0.93, "r²SCAN": 0.95, "r²SCAN+rVV10": 0.95, "RPBE": 0.95}, "reverse_barrier_eV": {"HSE06": 0.91, "HISS": 0.93, "r²SCAN": 0.95, "r²SCAN+rVV10": 0.95, "RPBE": 0.95}, "reaction_energy_eV": {"HSE06": 0.0, "HISS": 0.0, "r²SCAN": 0.0, "r²SCAN+rVV10": 0.0, "RPBE": 0.0}, "eV over the neutral passivated site alone and H₂ in the gas": {"start": {"HSE06": 0.84, "HISS": 0.81, "r²SCAN": 0.79, "r²SCAN+rVV10": 0.67, "RPBE": 1.18}, "top": {"HSE06": 1.75, "HISS": 1.73, "r²SCAN": 1.74, "r²SCAN+rVV10": 1.63, "RPBE": 2.13}, "end": {"HSE06": 0.84, "HISS": 0.81, "r²SCAN": 0.79, "r²SCAN+rVV10": 0.67, "RPBE": 1.18}}, "agreement_of_the_functionals": {"spread_of_the_barrier": "0.04 eV, or 4% of HSE06's barrier", "all_give_the_reaction_energy_one_sign": true}, "paths": {"HSE06": {"distance_along_it_angstrom": [0.0, 1.11, 2.12, 3.59, 4.97, 5.14, 6.67], "uncorrected_energy_eV": [0.0, 0.74, 0.91, 0.03, 0.78, 0.79, 0.0], "lengths_angstrom": {"Al136–H293": [1.58, 1.76, 1.91, 2.2, 1.85, 1.86, 2.29], "Al136–H294": [2.29, 1.91, 1.99, 1.58, 1.83, 1.81, 1.58], "H293–H295": [2.35, 2.1, 1.98, 0.76, 1.5, 1.44, 0.76], "H294–H295": [0.76, 1.25, 2.26, 2.29, 2.26, 2.23, 2.35]}}, "r²SCAN": {"distance_along_it_angstrom": [0.0, 1.74, 3.01, 4.0, 5.34, 6.8, 8.14], "uncorrected_energy_eV": [0.0, 0.95, 0.11, 0.79, 0.32, 0.65, 0.0], "lengths_angstrom": {"Al136–H293": [1.59, 1.9, 2.1, 1.8, 2.06, 1.82, 2.27], "Al136–H294": [2.27, 1.98, 1.59, 1.76, 2.13, 1.7, 1.59], "H293–H295": [2.34, 1.98, 0.78, 1.19, 1.79, 0.98, 0.76], "H294–H295": [0.76, 2.25, 2.19, 2.08, 2.39, 2.02, 2.34]}}}, "hydrogen's_vibrations_in_r²SCAN": {"moving_atoms_with_all_others_held": ["H293", "H294", "H295"], "harmonic_modes_per_cm": {"start": [429, 571, 619, 706, 839, 875, 969, 1949, 3999], "top": ["402i", 350, 513, 803, 882, 971, 1116, 1472, 4068], "end": [429, 572, 619, 706, 837, 872, 968, 1947, 4003]}, "zero_point_energy_to_add_eV": {"barrier": {"H": -0.049, "D": -0.034}, "reverse_barrier": {"H": -0.048, "D": -0.034}, "reaction_energy": {"H": 0.0, "D": 0.0}}}, "rates": {"about": "Estimates as (kT/h) exp(−barrier/kT), with any zero-point term above, and with no entropy or tunnelling. They are for atoms that already lie as at that end, so the supply of a reactant isn't in them. A barrier under 0.15 eV has none, nor has a path with no top between its ends, or an end that is held or that lies over a dip. The isotope ratio is from the harmonic partition functions of the modes above. An error of 0.1 eV is a factor of 18 at 125 °C, and of 6 at 400 °C.", "forward at 125 °C": {"log10_per_second": {"HSE06": 2.0, "HISS": 1.8, "r²SCAN": 1.5, "r²SCAN+rVV10": 1.5, "RPBE": 1.5}, "spread_in_decades": 0.5, "rate_over_that_with_D_for_every_moving_H": 1.7}, "forward at 400 °C": {"log10_per_second": {"HSE06": 6.7, "HISS": 6.6, "r²SCAN": 6.4, "r²SCAN+rVV10": 6.4, "RPBE": 6.4}, "spread_in_decades": 0.3, "rate_over_that_with_D_for_every_moving_H": 1.5}, "reverse at 125 °C": {"log10_per_second": {"HSE06": 2.0, "HISS": 1.8, "r²SCAN": 1.5, "r²SCAN+rVV10": 1.5, "RPBE": 1.5}, "spread_in_decades": 0.5, "rate_over_that_with_D_for_every_moving_H": 1.7}, "reverse at 400 °C": {"log10_per_second": {"HSE06": 6.7, "HISS": 6.5, "r²SCAN": 6.4, "r²SCAN+rVV10": 6.4, "RPBE": 6.4}, "spread_in_decades": 0.3, "rate_over_that_with_D_for_every_moving_H": 1.5}}, "electrons_in_HSE06": {"gap of Al₀.₂₅Ga₀.₇₅N, eV": 3.72, "start": {"iao_charges": {"H293": -0.27, "H294": 0.06, "H295": 0.0, "Al136": 0.93}}, "top": {"iao_charges": {"H293": 0.06, "H294": 0.09, "H295": -0.24, "Al136": 1.09}}, "end": {"iao_charges": {"H293": 0.06, "H294": -0.27, "H295": 0.0, "Al136": 0.93}}}, "ends_in_HSE06": {"start": [{"atom": "H293", "bonds_angstrom": {"Al136": 1.584}}, {"atom": "H294", "bonds_angstrom": {"H295": 0.761}}, {"atom": "H295", "bonds_angstrom": {"H294": 0.761}}, {"atom": "Al136", "bonds_angstrom": {"H293": 1.584, "N122": 1.897, "N129": 1.908, "N121": 1.915}, "bond_angles_degrees": [104.4, 105.6, 106.3, 112.3, 113.3, 114.0]}], "end": [{"atom": "H293", "bonds_angstrom": {"H295": 0.76}}, {"atom": "H294", "bonds_angstrom": {"Al136": 1.585}}, {"atom": "H295", "bonds_angstrom": {"H293": 0.76}}, {"atom": "Al136", "bonds_angstrom": {"H294": 1.585, "N122": 1.897, "N129": 1.908, "N121": 1.915}, "bond_angles_degrees": [104.4, 105.5, 106.3, 112.3, 113.3, 114.0]}]}, "near_atoms_in_HSE06_angstrom": {"start": {"H295": [0.27, -0.12, 0.35], "Ga150": [-1.49, -0.08, -1.2], "H293": [0.77, 2.18, 0.23], "H156": [-1.37, -0.12, 1.45], "H294": [0.48, 0.62, 0.32], "Ga142": [1.79, -0.98, -1.08], "N135": [-0.08, -1.36, -1.76], "N155": [-2.09, 0.38, 0.9], "N242": [0.03, -0.47, 2.65], "N129": [-0.99, 1.67, -1.87], "Al136": [0.78, 2.14, -1.35], "Si229": [1.73, -0.51, 2.2], "N240": [2.42, -1.28, 0.91], "N121": [2.09, 0.83, -1.85], "N291": [1.91, 1.17, 2.45], "Si194": [0.29, 1.17, 3.23], "H186": [0.85, 3.06, 1.38], "Al106": [2.13, 0.83, -3.77], "N185": [0.95, 3.78, 2.11], "N122": [1.24, 3.92, -1.86], "N91": [0.83, 2.08, -4.4], "H152": [0.39, 4.91, 0.95], "Ga107": [1.25, 3.91, -3.83]}, "top, those over 0.1 Å from the start": {"H295": [0.0, 0.0, 0.0], "Ga150": [-1.24, -0.13, -1.11], "H293": [0.4, 1.93, 0.21], "H294": [1.16, 1.92, 0.29], "N135": [0.0, -1.49, -1.91], "N155": [-2.18, 0.46, 1.04], "Al136": [0.81, 2.08, -1.65], "H186": [0.86, 3.0, 1.53]}, "end, those over 0.1 Å from the start": {"H293": [0.48, 0.61, 0.32], "H294": [0.77, 2.18, 0.23]}}, "other_routes_in_r²SCAN": ["Its top lies 0.15 eV under the given one's, and in it H160–Si201 also breaks.", "Its top lies 0.03 eV under the given one's."], "run_times": ["r²SCAN relaxation in our DFT code (292 atoms): 58 s on 16 vCPUs (AMD EPYC).", "r²SCAN single point with a search for lower states in our DFT code, 4 runs (292 to 294 atoms): 137 to 418 s each on 16 vCPUs (AMD EPYC, AMD EPYC 9755, Intel Xeon).", "sketches of the reaction's routes from a model of springs: 4 s on 2 vCPUs (AMD EPYC).", "searches for saddles and their ends with a learned potential, and not DFT (294 atoms): 95 s on one shared H100.", "r²SCAN single point in our DFT code, 4 runs (294 atoms): 35 to 107 s each on 16 vCPUs (AMD EPYC 9755, AMD EPYC 9R45, Intel Xeon 6975P-C).", "r²SCAN relaxation of a reaction's end in our DFT code, 9 runs (294 atoms): 117 to 704 s each on 16 vCPUs (AMD EPYC, AMD EPYC 9755, Intel Xeon).", "r²SCAN elastic band in our DFT code, 3 runs (294 atoms): 1,375 to 2,911 s each on 16 vCPUs (Intel Xeon).", "HSE06 relaxation in our DFT code (292 atoms): 342 s on 16 vCPUs (AMD EPYC).", "HSE06 single point with a search for lower states in our DFT code (292 atoms): 37 s on one H200.", "HSE06 relaxation of a reaction's end in our DFT code, 2 runs (294 atoms): 632 to 1,798 s each on 16 vCPUs (Intel Xeon).", "HSE06 elastic band in our DFT code (294 atoms): 2,867 s on 32 vCPUs (AMD EPYC).", "HSE06 single point with a search for lower states in our DFT code, 3 runs (294 atoms): 36 s each on one H100.", "HISS single point with a search for lower states in our DFT code, 3 runs (294 atoms): 50 to 52 s each on one H100.", "HISS single point with a search for lower states in our DFT code (292 atoms): 59 s on one H200.", "RPBE single point with a search for lower states in our DFT code, 4 runs (292 to 294 atoms): 109 to 307 s each on 16 vCPUs (AMD EPYC, Intel Xeon).", "r²SCAN+rVV10 single point with a search for lower states in our DFT code, 4 runs (292 to 294 atoms): 119 to 242 s each on 16 vCPUs (AMD EPYC, Intel Xeon).", "r²SCAN displacements of hydrogen in our DFT code, 3 runs (294 atoms): 786 to 1,253 s each on 16 vCPUs (AMD EPYC 9755, Intel Xeon)."]}